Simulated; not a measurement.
{"film": "CoSi2", "face": "CoSi₂(110)", "precursor": "Co(iPr-dad)2", "co_reactants": ["Si2Cl6", "H2"], "abbreviations": {"iPr-dad": "1,4-diisopropyl-1,4-diazabutadiene, C8H16N2"}, "about": "A calculated cycle of thermal atomic layer deposition (ALD), in growth on one face of the film itself, so it says nothing of nucleation on another material. Its values are calculated, and use a measurement only where they say so. The precursor and the process may never have been tried, and volatility wasn't calculated. * marks an adsorbed species, (g) a gas and (s) a solid. Formulas show which atoms are joined, and no multiple bonds.", "caveat": "In rev-vdW-DF2's tests of this slab with Cl, CO and an adatom, a finer k-mesh than the energies' moved an energy of adsorption by up to 0.03 eV (1.8%), a wider cell (where the site was the same) by 0.02 eV (1.3%), and more held layers by 0.03 eV (1.8%), where the percentages are of those energies' mean size.", "series": ["Thermal ALD on CoSi₂(110) with Si2Cl6 and then H2, in which the metal's precursor changes", "Thermal ALD on CoSi₂(110) from Co(iPr-dad)2, in which the co-reactant changes", "Thermal ALD from Co(iPr-dad)2 and Si2Cl6 and then H2, in which the film or its face changes"], "conditions": "Co(iPr-dad)2 at 10 Pa for 2 s, then Si2Cl6 at 100 Pa for 10 s, then H2 at 100 Pa for 10 s, each followed by 5 s in vacuum.", "method": {"slab": "The slab was cut from the crystal at rev-vdW-DF2's lattice (a = 5.349 Å), and is 7.6 Å thick, with its lowest 60% of atoms held and Co and Si outermost. In rev-vdW-DF2 its surface energy is 16% above that of the lowest face that was tried, (111), at chemical potentials midway between those of the film's equilibria with its two neighbouring solids.", "dft": "Plane-wave PAW DFT in our DFT code. Each adsorbed fragment and each step was calculated alone on a slab about 11 to 14 Å wide. Learned potentials proposed poses and paths, and rev-vdW-DF2 gave the structures and the adsorbates' harmonic vibrations. r²SCAN+rVV10, optB88-vdW and RPBE are single points on those. optB88-vdW is close kin to rev-vdW-DF2, so their agreement shows little. RPBE has no dispersion, and can leave a molecule unbound on those structures, which acts as a false barrier to its landing, so its kinetics means little for bulky precursors.", "network": "The steps were listed by rule: the loss of each ligand, the scissions of small fragments, chosen transfers of H and of ligands, and the ways to volatile products. A step outside that list may be faster. A metal complex or silane that any of our cycles doses is taken only in the pose in which it lands, even where a step makes it on the face. Some have a form that is lower by 0.2 to about 2 eV, so such a step can be far too slow. A larger ligand breaks down only by the one or two routes that a rough search with the learned potential PET-MAD found easiest, and takes H in one order. That choice matters: for one Ru precursor, adding other cycles' carbon fragments cut the growth 7 to 600 times, and the precursor's own deposition thousands of times.", "rates": "Harmonic transition-state theory, on the adsorbates' own modes less a saddle's lowest, with those under 50 cm⁻¹ raised to that, and ideal gases with their full entropy. There's no tunnelling, and equivalent paths count once. Diffusion and a molecule's landing in its adsorbed state are assumed to have no barrier. An atom joins or leaves a solid, with no barrier, as a bare adatom. On a flat face a lone one usually lies well above the solid, so the last ligand may leave more easily at a real step or island. A metal atom can also do so with one of the face's O, as at a kink, and in a further run with one halogen. Either can give etching, which may or may not be real. Where DFT's layers of a compound film's own elements, or of Al or Zn, gather into islands, atoms also pass straight between those and the solids, which can speed etching as well as growth, though a step's values are a lone adatom's. Other atoms first have to leave theirs.", "simulation": "Our own mean-field rate equations, with 15 sites a nm² and nothing fitted to measurements, ran from the clean face for up to 100 cycles. Residues can go on building up for thousands, so even a growth that isn't marked as still changing may later fall, or stop. By-products never return, one with a metal, Si or B but no C or H leaves no faster than its vapour pressure in that functional allows (where it isn't also a reactant, and the calculated solids and 100 Pa of O2 can make it up; RPBE's is often many powers of ten above the others', and can give false etching), and the face keeps its structure. In a cycle, residues stay on top and block the face, and a solid that their chemical potentials favour is only noted. The precursor was also run by itself, on the steps that all its cycles on this face share, and once more with its metal's carbides, nitrides, oxides and phosphides free to grow and one atomic layer of the film within reach. Any carbon of its own can also become graphite, with no barrier, in a third such run, and in no other. In those three its own O, and its N except on a nitride, are crowded as its other fragments are. No other solid has a surface of its own, so the model can miss the growth of an oxide that ends a real window. The cycles ended sooner only where they repeated exactly, or were very slow to integrate. Any others are marked as still changing if their deposit varied by over 5% plus 0.005 atoms a nm² in the last 30, unless they swing. A swing's mean can depend on the time steps. The metal and each calculated compound of the film's two elements can grow, with no barrier to nucleation or to mixing, though a bare metal atom reaches a compound only through its pure solid, and one atomic layer of the earlier film can react in each cycle, or in the whole of a reactant's run by itself. Many windows rest on that depth. Si or B that nothing takes up stays adsorbed, so its dose limits itself by assumption. Bare foreign adatoms that are under 1e-20 a site name no solid, unless the face also holds islands of them, or bare carbon chains.", "crowding": "A fragment's binding weakens as in DFT's layers of it, or of one with the same two or more atoms other than H, and steeply beyond the densest, which a small cell can make too sharp for a large ligand. Any other, and NH3, is raised by the layer's spreading pressure times its van der Waals footprint, and if it's volatile by at most its binding. Any attraction in DFT's layers is left out, unless single atoms gather into islands. A gas with a calculated vapour pressure counts as volatile above 1e-4 Pa, a sharp switch that can itself start or stop the growth. Only this cycle's own layers lend their curves, so another cycle on this face may crowd the same fragment differently. A molecule that may lie on top of the layer takes almost no room, so one that evaporates slowly can pile up past a layer. A metal complex's saddle is raised as its reactants are, and any other by the mean of its two sides. There are no hydrogen bonds between unlike species, so NH3 and H2O are hindered too much. In 5678 of our rev-vdW-DF2 calculations of a fragment or a saddle in a layer of another, made after this rule was chosen, the mean rise was 0.52 eV, and 0.80 eV by this rule, whose mean error was 0.50 eV (77% of the rises' mean size). 40% of those layers were of O, CO, Cl or F, and 75% on pure metals. A full layer can jam, since a step's products need their whole size in it, which can give a false lack of growth. Growth can be very sensitive to those sizes: making one residue 7% smaller cut one cycle's a hundredfold, and giving fragments that differ only in H their own sizes, in place of one, moved some onsets by over 200 K, in several functionals alike. The model also assumes that H crowds only H, that bare metal atoms crowd only each other, that a co-reactant's own O, N, halogen, Si, B, Al or Zn species crowd only each other (but for O beside a halide or oxide precursor), and that all the rest crowd each other. In DFT's layers those groups do crowd each other. The assumption stands in for a real layer's defects and for reactions on top of it, so the groups' amounts can add up to more than a real face holds. One further run has a single group. Where a layer was calculated in two cells, and its lone fragment binds more strongly in the wider one than in the narrower, that gain is left out, as is any smaller repulsion."}, "checks_against_measurements": ["This model missed our pass mark against published processes (70% of each outcome right, and temperatures within 50 K, better than guessing their median and 75% in order). So did an earlier version, whose cases guided its changes. It ran at its own doses, on flat faces, and is fitted to no case, but wasn't built blind to any. Growth counted, self-limited or not, at any temperature that the paper tried, unless one foreign solid stayed favoured. The figures are rev-vdW-DF2's. Its new cases are too few for a pass. Of 6 processes that grew the metal, it grew it in 3, but all of those are just old cases with one more dose. In 6 that grew an oxide or a nitride, it grew no metal, but nothing else either. For 7 precursors, its temperatures of decomposition were a mean 219 K from the published ones (42% of the absolute temperature; +162 K with its sign), or 120 K (23%; +40 K) if their carbon can become graphite, against 85 K for guessing their median. Many of the published ones are only upper bounds, and one is disputed. On the old cases, which are no test of the changes, it grew the metal in 19 of the 24 that did (RPBE in 4, and rev-vdW-DF2 in 2 if every adsorbate crowds every other), and wrongly in 3 of the 11 that didn't. It was off by 78 K (16%; +58 K) in 18 lowest reported temperatures of growth, against 47 K for guessing, and by 267 K (50%; +255 K) in 8 of decomposition, or 126 K (24%; +37 K) with graphite, against 86 K. Temperatures outside 50 to 650 °C count as those ends, and without graphite 9 of the 15 precursors didn't decompose below 650 °C. Most of the processes that grew the metal burn the ligands of Ru, Rh or Ir, and none confirms the model's growth from a chloride, or of a silicide or an aluminide.", "The model also missed our pass mark on published processes for Co, Cu, Ni, Pt, W and four nitrides, with no silicide or aluminide among them. They were listed beforehand, but the model was then changed after runs on closely related cycles, and a few weren't calculated. In rev-vdW-DF2 it grew the metal in 13 of 15 that did (7 if every adsorbate crowds every other, and 4 in RPBE), though two of those were only a Cu precursor's own decomposition. The count stayed at 13 until more of nitrogen's steps were added, which made it 14, but that came after these results had been seen, so the gain is no test. It grew the metal in just 2 of 12 more that had been set aside as poorer tests. It grew a conducting nitride in 2 of 10 that did, and only from 450 °C. Of 28 that gave an oxide, another nitride or nothing, it wrongly grew the conductor in 11 (4 with that crowding), and nothing in 14. With O₂ or O₃ as the only co-reactant, all 12 processes of Co, Cu, Ni and W really gave oxides, but it gave the metal in 7. It was off by a mean 122 K (23% of the absolute temperature; +89 K with its sign) in 11 lowest reported temperatures of growth, most of all on the nitrides, against 79 K for guessing their median. In 11 temperatures of decomposition, many only bounds and none on Cu or Ni, it was off by 264 K (51%; +264 K), or 135 K (26%; +84 K) with graphite, against 66 K. Those figures count as 650 °C the 2 that didn't grow below that, and the 7 that didn't decompose (1 with graphite).", "Against the tabulated enthalpies of 26 whole reactions of 12 precursors (halides, carbonyls and RuO₄), for each molecule of precursor, the mean absolute error was 1.57 eV (47% of the mean size) in rev-vdW-DF2, 1.59 (47%) in r²SCAN+rVV10, 1.94 (57%) in optB88-vdW and 1.76 (52%) in RPBE. Every one was too far uphill in every method, so the methods' spread doesn't show this error. VASP repeated three of them in all but RPBE, and was a further 0.05 to 0.36 eV uphill (2% to 13% of the error). In rev-vdW-DF2, 93 differences between them of over 0.3 eV (5.1 on average) were 15% off, and 95% had the right sign. So rev-vdW-DF2 missed our pass mark (0.5 eV and 15%). For 3 that burn two precursors' ligands, the mean absolute error was 5.53 eV (8.9% of the mean size) in rev-vdW-DF2, 4.46 (7.1%) in r²SCAN+rVV10, 5.67 (9.1%) in optB88-vdW and 4.88 (7.8%) in RPBE. So rev-vdW-DF2 missed our pass mark (the same).", "Against 15 barriers of small molecules on Ru, Rh, Ir and NiAl, derived from measurements (three are those of functionals that match molecular beams, one of them RPBE), the mean absolute error was 0.41 eV (46% of the mean size) in rev-vdW-DF2, 0.50 (55%) in r²SCAN+rVV10, 0.35 (39%) in optB88-vdW and 0.16 (18%) in RPBE. On average rev-vdW-DF2 put the 7 from the gas 0.56 eV (77%) too low, the 5 splittings on the surface 0.29 eV (31%) too low and the 3 recombinations 0.28 eV (22%) too high. In rev-vdW-DF2, 29 differences between them of over 0.2 eV (0.87 on average) were 58% off, and 86% had the right sign. So rev-vdW-DF2 missed our pass mark (0.2 eV and 25%, with differences under 50% off and 85% right in sign). RPBE met it. Trends between faces are barely tested. No measured case had a halogen, a precursor or a large ligand, or was on Mo or a silicide.", "Against 9 binding energies of H, O and small molecules on Ru, Rh and Ir, derived from measurements, the mean absolute error was 0.33 eV (29% of the mean size) in rev-vdW-DF2, 0.49 (43%) in r²SCAN+rVV10, 0.33 (29%) in optB88-vdW and 0.29 (25%) in RPBE. In rev-vdW-DF2, all of them were too strong. RPBE's error is mostly that of NH₃ and two alkanes, which it binds too weakly or not at all. In rev-vdW-DF2, 7 differences between them of over 0.2 eV (0.61 on average) were 25% off, and 100% had the right sign. So rev-vdW-DF2 missed our pass mark (0.2 eV and 25%, with differences under 50% off and 85% right in sign). Trends between faces are barely tested. No measured case had a halogen, a precursor or a large ligand, or was on Mo or a compound."], "this_network": {"fragments": 97, "steps": {"with a saddle": 129, "with no saddle on their lowest proposed path": 2, "dropped, since a fragment of theirs falls apart by itself": 2}, "layers": 18}, "how_steps_are_given": "Each functional's list is the reaction energy and the barrier (electronic, in eV), and log10 of the rate constant per second at 200, 300 and 400 °C. All are for the bare face, and count from reactants that lie apart, so crowding changes them. A rate is the constant times each reactant's coverage, and a landing's is for one site at its dose's pressure. The bonds and the prefactor are rev-vdW-DF2's, and the prefactor goes with the electronic barrier at 300 °C. The lists of fastest steps rank only scissions, chosen transfers and desorption, and not additions or most other reverse steps, which may be faster.", "cycle": {"simulation": "rev-vdW-DF2's at 425 °C", "outcome": "self-limited growth, with solid C favoured", "its last cycle's balance for each Co atom, to two figures, without traces but with side reactions, which an endless supply of gas can make huge": "Co(iPr-dad)2(g) + Si2Cl6(g) + 2.9 H2(g) → 0.99 CoSi2(s) + 0.13 CH3CCH(g) + 4.8 C2H4(g) + 0.1 C2H2(g) + 3.9 HCN(g) + 1.9 CH4(g) + 6 HCl(g) + 0.12 NH3(g)", "route": "One closed route along that cycle's net flows, for one unit of CoSi2. Others run beside it, so its net reaction needn't be the balance.", "net": {"reaction": "Co(iPr-dad)2(g) + Si2Cl6(g) + H2(g) → CoSi2(s) + 6 C2H4(g) + 4 HCN(g) + 6 HCl(g)", "electronic energy, and free energy at 200, 300 and 400 °C with each gas at 1 bar, in eV": {"rev-vdW-DF2": [13.9, 2.86, 0.83, -1.19], "r²SCAN+rVV10": [15.48, 4.44, 2.41, 0.39], "optB88-vdW": [14.1, 3.06, 1.03, -0.99], "RPBE": [10.49, -0.55, -2.58, -4.59]}, "agreement": "The functionals disagree on the sign at 300 °C, where they differ by up to 4.99 eV, or 291% of its mean size.", "by_other_methods": {"about": "Enthalpy at 298 K, partly from measurement. The gases and the solid's free atoms are in each method, in Gaussians, with rev-vdW-DF2's vibrations. The atoms condense by their elements' measured enthalpies of sublimation (CRC Handbook, 2000), and a compound forms from its elements in rev-vdW-DF2. It has no spin–orbit coupling, whose lowering of a heavy atom would put deposition further downhill. No rate or simulation uses it. Against the tabulated enthalpies of 12 reductions of gaseous halides and oxides by H₂, the mean absolute error was 0.46 eV (20% of the mean size) in ωB97M-V, 0.55 (23%) in ωB97M(2) and 0.35 (15%) in CCSD(T). So ωB97M-V missed our pass mark (0.5 eV and 15%). On the 26 reactions by which the slabs' methods were checked, the mean absolute error was 0.72 eV (21% of the mean size) in ωB97M-V, 0.85 (25%) in ωB97M(2) and 0.32 (9.4%) in CCSD(T). On the 3 that burn ligands, the mean absolute error was 1.68 eV (2.7% of the mean size) in ωB97M-V, 1.68 (2.7%) in ωB97M(2) and 0.32 (2.1%) in CCSD(T) (on the 1 that gave a value). No scored case had Rh or Ir. The double hybrid ωB97M(2) can break down on Ni and Co complexes: it gives 4.0 eV for Ni(CO)4 → Ni + 4 CO, over twice CCSD(T)'s 1.9. No scored case had Co.", "enthalpy_at_25_°C_eV": {"ωB97M-V": 12.07, "ωB97M(2)": 12.0}}}, "doses": [{"dose": "Co(iPr-dad)2", "sum": "Co(iPr-dad)2(g) + 2 Si* → CoSi2(s) + 4 CHC(C)N* + 14 H2(g) + 2 C2*", "steps": [{"step": "Co(iPr-dad)2(g) → Co(iPr-dad)2*", "rev-vdW-DF2": [-1.9, 0.0, 3.6, 3.6, 3.6], "r²SCAN+rVV10": [-2.29, 0.0, 3.6, 3.6, 3.6], "optB88-vdW": [-2.06, 0.0, 3.6, 3.6, 3.6], "RPBE": [1.47, 1.47, -23.5, -20.6, -18.5]}, {"step": "Co(iPr-dad)2* → Co(CH3CH(CH3)NCHCNCH(CH3)CH3)(iPr-dad)* + H*", "rev-vdW-DF2": [-1.77, 0.91, 7.1, 8.5, 9.5], "r²SCAN+rVV10": [-1.58, 1.43, 1.6, 4.0, 5.6], "optB88-vdW": [-1.58, 0.98, 6.4, 7.9, 9.0], "RPBE": [-1.65, 0.14, 13.0, 13.1, 13.1], "bonds_at_the_saddle": "C–H 1.54 Å", "log10_prefactor": 16.6}, {"step": "Co(CH3CH(CH3)NCHCNCH(CH3)CH3)(iPr-dad)* → Co(iPr-dad)* + CH3CH(CH3)NCHCNCH(CH3)CH3*", "rev-vdW-DF2": [-2.17, 0.87, 4.5, 5.9, 6.9], "r²SCAN+rVV10": [-2.4, 0.62, 7.2, 8.1, 8.8], "optB88-vdW": [-2.01, 1.01, 3.0, 4.7, 5.9], "RPBE": [-2.37, 1.21, 0.9, 2.9, 4.3], "bonds_at_the_saddle": "Co–N 2.30 Å", "log10_prefactor": 13.6}, {"step": "Co(iPr-dad)* → Co* + iPr-dad*", "note": "Its lowest proposed path had no saddle. Any further barrier is the height of a pose on that path over the lowest one.", "rev-vdW-DF2": [-0.3, 0.5, 8.2, 9.2, 9.9], "r²SCAN+rVV10": [-0.36, 0.62, 6.9, 8.2, 9.0], "optB88-vdW": [-0.29, 0.47, 8.5, 9.4, 10.1], "RPBE": [-0.17, 0.26, 10.8, 11.3, 11.7], "log10_prefactor": 13.6}, {"step": "iPr-dad* → CH3CH(CH3)NCHCNCH(CH3)CH3* + H*", "rev-vdW-DF2": [-0.14, 0.48, 10.1, 10.8, 11.2], "r²SCAN+rVV10": [-0.25, 0.6, 8.9, 9.7, 10.3], "optB88-vdW": [-0.13, 0.55, 9.4, 10.1, 10.7], "RPBE": [-0.34, 0.58, 9.1, 9.9, 10.5], "bonds_at_the_saddle": "C–H 1.71 Å", "log10_prefactor": 15.0}, {"step": "CH3CH(CH3)NCHCNCH(CH3)CH3* → CH3CH(CH3)NCHCNC(CH3)CH3* + H*", "times": "2", "rev-vdW-DF2": [0.36, 1.05, 3.2, 4.8, 6.0], "r²SCAN+rVV10": [0.28, 1.07, 2.9, 4.6, 5.8], "optB88-vdW": [0.42, 1.14, 2.2, 4.0, 5.3], "RPBE": [0.67, 1.29, 0.6, 2.7, 4.2], "bonds_at_the_saddle": "C–H 1.75 Å", "log10_prefactor": 14.0}, {"step": "CH3CH(CH3)NCHCNC(CH3)CH3* → CH3CH(CH2)NCHCNC(CH3)CH3* + H*", "times": "2", "rev-vdW-DF2": [0.2, 0.9, 3.9, 5.3, 6.4], "r²SCAN+rVV10": [0.03, 0.83, 4.6, 6.0, 6.9], "optB88-vdW": [0.23, 1.02, 2.6, 4.3, 5.4], "RPBE": [0.1, 1.06, 2.1, 3.9, 5.1], "bonds_at_the_saddle": "C–H 1.53 Å", "log10_prefactor": 13.3}, {"step": "CH3CH(CH2)NCHCNC(CH3)CH3* → CH3CH(CH)NCHCNC(CH3)CH3* + H*", "times": "2", "rev-vdW-DF2": [0.11, 0.52, 9.0, 9.7, 10.3], "r²SCAN+rVV10": [-0.01, 0.49, 9.4, 10.1, 10.6], "optB88-vdW": [0.17, 0.59, 8.3, 9.1, 9.8], "RPBE": [0.17, 0.52, 9.0, 9.7, 10.3], "bonds_at_the_saddle": "C–H 1.65 Å", "log10_prefactor": 14.3}, {"step": "CH3CH(CH)NCHCNC(CH3)CH3* → CH3C(CH3)NCCHN* + CH3CHCH*", "times": "2", "rev-vdW-DF2": [-0.4, 0.73, 6.2, 7.5, 8.4], "r²SCAN+rVV10": [-0.42, 0.75, 6.0, 7.3, 8.3], "optB88-vdW": [-0.39, 0.73, 6.2, 7.5, 8.4], "RPBE": [-0.58, 0.71, 6.5, 7.7, 8.6], "bonds_at_the_saddle": "C–N 2.01 Å", "log10_prefactor": 13.9}, {"step": "CH3C(CH3)NCCHN* → CH3C(CH2)NCCHN* + H*", "times": "2", "rev-vdW-DF2": [0.33, 1.02, 2.3, 4.0, 5.2], "r²SCAN+rVV10": [0.14, 1.03, 2.3, 3.9, 5.1], "optB88-vdW": [0.42, 1.04, 2.2, 3.9, 5.1], "RPBE": [0.58, 1.33, -0.9, 1.3, 2.9], "bonds_at_the_saddle": "C–H 1.63 Å", "log10_prefactor": 13.0}, {"step": "CH3C(CH2)NCCHN* → CH3C(CH)NCCHN* + H*", "times": "2", "rev-vdW-DF2": [-0.07, 0.33, 10.7, 11.2, 11.5], "r²SCAN+rVV10": [-0.11, 0.33, 10.7, 11.2, 11.5], "optB88-vdW": [-0.07, 0.36, 10.4, 10.9, 11.3], "RPBE": [-0.04, 0.36, 10.4, 10.9, 11.3], "bonds_at_the_saddle": "C–H 1.70 Å", "log10_prefactor": 14.1}, {"step": "CH3C(CH)NCCHN* → CH2C(CH)NCCHN* + H*", "times": "2", "rev-vdW-DF2": [0.41, 0.89, 3.9, 5.3, 6.3], "r²SCAN+rVV10": [0.19, 0.8, 4.9, 6.1, 7.0], "optB88-vdW": [0.47, 1.01, 2.7, 4.3, 5.4], "RPBE": [0.87, 1.25, 0.1, 2.2, 3.6], "bonds_at_the_saddle": "C–H 1.55 Å", "log10_prefactor": 13.2}, {"step": "CH2C(CH)NCCHN* → CH2C(C)NCCHN* + H*", "times": "2", "rev-vdW-DF2": [0.96, 1.51, -0.7, 1.9, 3.7], "r²SCAN+rVV10": [0.94, 1.58, -1.5, 1.2, 3.1], "optB88-vdW": [1.01, 1.55, -1.2, 1.5, 3.3], "RPBE": [1.13, 1.72, -2.9, 0.0, 2.1], "bonds_at_the_saddle": "C–H 1.76 Å", "log10_prefactor": 15.1}, {"step": "CH2C(C)NCCHN* → CHC(C)NCCHN* + H*", "times": "2", "rev-vdW-DF2": [0.22, 0.56, 8.1, 9.0, 9.6], "r²SCAN+rVV10": [0.18, 0.62, 7.5, 8.5, 9.2], "optB88-vdW": [0.23, 0.6, 7.7, 8.6, 9.3], "RPBE": [0.25, 0.61, 7.6, 8.6, 9.3], "bonds_at_the_saddle": "C–H 1.79 Å", "log10_prefactor": 13.9}, {"step": "CHC(C)NCCHN* → CHC(C)N* + CCHN*", "times": "2", "rev-vdW-DF2": [-1.05, 0.82, 5.1, 6.5, 7.5], "r²SCAN+rVV10": [-1.14, 0.89, 4.3, 5.8, 6.9], "optB88-vdW": [-1.17, 0.82, 5.0, 6.5, 7.5], "RPBE": [-1.08, 0.79, 5.4, 6.8, 7.8], "bonds_at_the_saddle": "N–C 1.81 Å", "log10_prefactor": 13.7}, {"step": "CH3CHCH* → CH3CCH* + H*", "times": "2", "rev-vdW-DF2": [0.15, 0.77, 5.6, 6.8, 7.7], "r²SCAN+rVV10": [-0.06, 0.69, 6.5, 7.5, 8.3], "optB88-vdW": [0.21, 0.85, 4.8, 6.1, 7.1], "RPBE": [0.28, 0.86, 4.7, 6.0, 7.0], "bonds_at_the_saddle": "C–H 1.42 Å", "log10_prefactor": 13.6}, {"step": "CH3CCH* → CH3CC* + H*", "times": "2", "rev-vdW-DF2": [0.93, 1.73, -3.1, -0.2, 1.9], "r²SCAN+rVV10": [0.89, 1.82, -4.1, -1.0, 1.2], "optB88-vdW": [0.94, 1.83, -4.2, -1.1, 1.1], "RPBE": [0.95, 1.79, -3.7, -0.7, 1.5], "bonds_at_the_saddle": "C–H 1.59 Å", "log10_prefactor": 15.1}, {"step": "CH3CC* → CH2CC* + H*", "times": "2", "rev-vdW-DF2": [0.35, 1.19, 1.0, 3.0, 4.4], "r²SCAN+rVV10": [0.24, 1.26, 0.3, 2.4, 3.9], "optB88-vdW": [0.32, 1.32, -0.4, 1.8, 3.3], "RPBE": [0.42, 1.41, -1.3, 1.1, 2.7], "bonds_at_the_saddle": "C–H 1.70 Å", "log10_prefactor": 13.4}, {"step": "CH2CC* → CHCC* + H*", "times": "2", "rev-vdW-DF2": [0.01, 0.68, 7.3, 8.4, 9.1], "r²SCAN+rVV10": [-0.14, 0.66, 7.5, 8.5, 9.2], "optB88-vdW": [0.11, 0.8, 6.1, 7.3, 8.2], "RPBE": [0.23, 0.86, 5.4, 6.8, 7.7], "bonds_at_the_saddle": "C–H 1.61 Å", "log10_prefactor": 14.4}, {"step": "CCHN* → CHC* + N*", "times": "2", "rev-vdW-DF2": [0.66, 1.08, 2.2, 4.1, 5.5], "r²SCAN+rVV10": [0.46, 0.95, 3.6, 5.3, 6.5], "optB88-vdW": [0.61, 1.05, 2.4, 4.3, 5.7], "RPBE": [0.68, 1.17, 1.2, 3.3, 4.8], "bonds_at_the_saddle": "C–N 2.14 Å", "log10_prefactor": 13.6}, {"step": "CHCC* + N* → CHC(C)N*", "times": "2", "rev-vdW-DF2": [-0.85, 0.5, 7.3, 8.2, 8.9], "r²SCAN+rVV10": [-0.73, 0.63, 5.9, 7.0, 7.8], "optB88-vdW": [-0.8, 0.48, 7.5, 8.3, 9.0], "RPBE": [-0.81, 0.54, 6.8, 7.8, 8.5], "bonds_at_the_saddle": "C–N 2.15 Å", "log10_prefactor": 12.6}, {"step": "CHC* → C2* + H*", "times": "2", "rev-vdW-DF2": [0.43, 1.29, 0.8, 3.1, 4.6], "r²SCAN+rVV10": [0.31, 1.4, -0.4, 2.0, 3.7], "optB88-vdW": [0.41, 1.31, 0.6, 2.9, 4.5], "RPBE": [0.49, 1.3, 0.7, 2.9, 4.5], "bonds_at_the_saddle": "C–H 1.61 Å", "log10_prefactor": 14.4}, {"step": "2 H* → H2*", "times": "14", "rev-vdW-DF2": [0.13, 0.34, 10.7, 11.4, 11.8], "r²SCAN+rVV10": [0.29, 0.49, 9.2, 10.1, 10.7], "optB88-vdW": [0.09, 0.34, 10.7, 11.4, 11.8], "RPBE": [0.07, 0.31, 11.1, 11.7, 12.1], "bonds_at_the_saddle": "H–H 1.38 Å", "log10_prefactor": 14.4}, {"step": "H2* → H2(g)", "times": "14", "rev-vdW-DF2": [0.39, 0.39, 11.3, 11.8, 12.2], "r²SCAN+rVV10": [0.52, 0.52, 9.9, 10.7, 11.2], "optB88-vdW": [0.36, 0.36, 11.6, 12.1, 12.4], "RPBE": [0.22, 0.22, 13.0, 13.1, 13.1], "log10_prefactor": 15.3}, {"step": "Co* → Co(s)", "reaction_energy_eV": {"rev-vdW-DF2": 1.18, "r²SCAN+rVV10": 1.08, "optB88-vdW": 1.07, "RPBE": 1.26}}, {"step": "1/2 Co(s) + Si* → 1/2 CoSi2(s)", "times": "2", "reaction_energy_eV": {"rev-vdW-DF2": -0.68, "r²SCAN+rVV10": -0.55, "optB88-vdW": -0.61, "RPBE": -0.56}}]}, {"dose": "Si2Cl6", "sum": "Si2Cl6(g) + 4 Si* → 6 SiCl*", "steps": [{"step": "Si2Cl6(g) → Si2Cl6*", "rev-vdW-DF2": [-0.58, 0.0, 4.7, 4.7, 4.6], "r²SCAN+rVV10": [-0.68, 0.0, 4.7, 4.7, 4.6], "optB88-vdW": [-0.75, 0.0, 4.7, 4.7, 4.6], "RPBE": [0.61, 0.61, -6.4, -5.1, -4.1]}, {"step": "Si2Cl6* → 2 SiCl3*", "note": "Its top is the highest of several saddles.", "rev-vdW-DF2": [-1.6, 0.36, 8.3, 9.0, 9.4], "r²SCAN+rVV10": [-1.75, 0.44, 7.5, 8.3, 8.8], "optB88-vdW": [-1.42, 0.42, 7.7, 8.4, 9.0], "RPBE": [-1.22, 0.67, 5.0, 6.2, 7.1], "bonds_at_the_saddle": "Si–Si 2.40 Å", "log10_prefactor": 12.1}, {"step": "SiCl3* → SiCl2* + Cl*", "times": "2", "rev-vdW-DF2": [-0.01, 0.15, 10.9, 11.2, 11.4], "r²SCAN+rVV10": [-0.1, 0.13, 11.2, 11.4, 11.6], "optB88-vdW": [0.0, 0.17, 10.6, 11.0, 11.2], "RPBE": [0.01, 0.17, 10.6, 11.0, 11.2], "bonds_at_the_saddle": "Cl–Si 2.56 Å", "log10_prefactor": 12.5}, {"step": "SiCl2* → SiCl* + Cl*", "times": "2", "rev-vdW-DF2": [-0.48, 0.34, 9.2, 9.9, 10.3], "r²SCAN+rVV10": [-0.7, 0.31, 9.6, 10.1, 10.5], "optB88-vdW": [-0.32, 0.47, 7.9, 8.7, 9.3], "RPBE": [-0.48, 0.35, 9.2, 9.8, 10.2], "bonds_at_the_saddle": "Si–Cl 2.61 Å", "log10_prefactor": 12.8}, {"step": "Cl* + Si* → SiCl*", "times": "4", "rev-vdW-DF2": [-0.43, 0.52, 7.6, 8.6, 9.2], "r²SCAN+rVV10": [-0.47, 0.76, 5.0, 6.4, 7.4], "optB88-vdW": [-0.31, 0.54, 7.4, 8.4, 9.1], "RPBE": [-0.6, 0.61, 6.7, 7.8, 8.6], "bonds_at_the_saddle": "Si–Cl 2.77 Å", "log10_prefactor": 13.1}]}, {"dose": "H2", "sum": "4 CHC(C)N* + 15 H2(g) + 6 SiCl* + 2 C2* → 6 C2H4(g) + 4 HCN(g) + 6 HCl(g) + 6 Si*", "steps": [{"step": "CHC(C)N* → CHCC* + N*", "times": "4", "rev-vdW-DF2": [0.85, 1.34, -0.4, 2.1, 3.8], "r²SCAN+rVV10": [0.73, 1.36, -0.6, 1.9, 3.7], "optB88-vdW": [0.8, 1.29, 0.2, 2.6, 4.2], "RPBE": [0.81, 1.36, -0.5, 2.0, 3.7], "bonds_at_the_saddle": "C–N 2.15 Å", "log10_prefactor": 13.9}, {"step": "CHCC* → C2* + CH*", "times": "4", "rev-vdW-DF2": [0.5, 1.64, -4.0, -1.0, 1.1], "r²SCAN+rVV10": [0.31, 1.75, -5.1, -2.0, 0.3], "optB88-vdW": [0.46, 1.6, -3.5, -0.6, 1.4], "RPBE": [0.43, 1.61, -3.6, -0.7, 1.3], "bonds_at_the_saddle": "C–C 2.26 Å", "log10_prefactor": 13.4}, {"step": "H2(g) → H2*", "times": "15", "rev-vdW-DF2": [-0.39, 0.0, 5.8, 5.7, 5.7], "r²SCAN+rVV10": [-0.52, 0.0, 5.8, 5.7, 5.7], "optB88-vdW": [-0.36, 0.0, 5.8, 5.7, 5.7], "RPBE": [-0.22, 0.0, 5.7, 5.5, 5.3]}, {"step": "SiCl* → Cl* + Si*", "times": "6", "rev-vdW-DF2": [0.43, 0.95, 2.8, 4.5, 5.8], "r²SCAN+rVV10": [0.47, 1.23, -0.3, 2.0, 3.6], "optB88-vdW": [0.31, 0.86, 3.8, 5.4, 6.5], "RPBE": [0.6, 1.21, 0.0, 2.2, 3.8], "bonds_at_the_saddle": "Si–Cl 2.77 Å", "log10_prefactor": 12.9}, {"step": "H2* → 2 H*", "times": "15", "rev-vdW-DF2": [-0.13, 0.21, 12.0, 12.3, 12.5], "r²SCAN+rVV10": [-0.29, 0.2, 12.2, 12.5, 12.7], "optB88-vdW": [-0.09, 0.25, 11.7, 12.0, 12.3], "RPBE": [-0.07, 0.24, 11.8, 12.1, 12.3], "bonds_at_the_saddle": "H–H 1.38 Å", "log10_prefactor": 14.2}, {"step": "C2* + H* → CHC*", "times": "6", "rev-vdW-DF2": [-0.43, 0.86, 4.5, 6.0, 7.1], "r²SCAN+rVV10": [-0.31, 1.09, 2.0, 4.0, 5.4], "optB88-vdW": [-0.41, 0.9, 4.0, 5.7, 6.8], "RPBE": [-0.49, 0.81, 5.0, 6.4, 7.5], "bonds_at_the_saddle": "C–H 1.61 Å", "log10_prefactor": 13.6}, {"step": "CHC* + H* → C2H2*", "times": "6", "rev-vdW-DF2": [-1.01, 0.82, 4.9, 6.4, 7.4], "r²SCAN+rVV10": [-0.97, 0.94, 3.6, 5.3, 6.4], "optB88-vdW": [-1.03, 0.9, 4.0, 5.6, 6.7], "RPBE": [-1.07, 0.85, 4.6, 6.1, 7.1], "bonds_at_the_saddle": "C–H 1.60 Å", "log10_prefactor": 13.6}, {"step": "C2H2* + H* → CH2CH*", "times": "6", "rev-vdW-DF2": [-0.11, 0.61, 6.6, 7.7, 8.5], "r²SCAN+rVV10": [0.11, 0.74, 5.2, 6.6, 7.6], "optB88-vdW": [-0.18, 0.63, 6.4, 7.6, 8.4], "RPBE": [-0.22, 0.58, 6.9, 8.0, 8.8], "bonds_at_the_saddle": "C–H 1.45 Å", "log10_prefactor": 13.1}, {"step": "CH2CH* + H* → C2H4*", "times": "6", "rev-vdW-DF2": [-0.28, 0.79, 4.6, 6.1, 7.1], "r²SCAN+rVV10": [-0.17, 0.72, 5.4, 6.7, 7.6], "optB88-vdW": [-0.41, 0.9, 3.5, 5.1, 6.3], "RPBE": [-0.44, 0.85, 4.0, 5.5, 6.6], "bonds_at_the_saddle": "C–H 1.46 Å", "log10_prefactor": 13.0}, {"step": "C2H4* → C2H4(g)", "times": "6", "rev-vdW-DF2": [1.42, 1.42, 2.6, 5.1, 6.8], "r²SCAN+rVV10": [1.61, 1.61, 0.6, 3.5, 5.4], "optB88-vdW": [1.48, 1.48, 1.9, 4.5, 6.3], "RPBE": [0.85, 0.85, 8.7, 10.1, 11.1], "log10_prefactor": 17.6}, {"step": "CH* + N* → HCN*", "times": "4", "rev-vdW-DF2": [0.21, 1.21, 0.3, 2.5, 4.1], "r²SCAN+rVV10": [0.38, 1.49, -2.7, 0.0, 1.9], "optB88-vdW": [0.28, 1.2, 0.4, 2.6, 4.1], "RPBE": [0.14, 1.25, -0.2, 2.1, 3.7], "bonds_at_the_saddle": "C–N 2.18 Å", "log10_prefactor": 13.1}, {"step": "HCN* → HCN(g)", "times": "4", "rev-vdW-DF2": [1.46, 1.46, 2.2, 4.8, 6.6], "r²SCAN+rVV10": [1.75, 1.75, -0.9, 2.2, 4.4], "optB88-vdW": [1.39, 1.39, 3.0, 5.4, 7.1], "RPBE": [0.78, 0.78, 9.4, 10.7, 11.7], "log10_prefactor": 17.6}, {"step": "Cl* + H* → HCl*", "times": "6", "rev-vdW-DF2": [1.09, 1.17, 1.6, 3.7, 5.1], "r²SCAN+rVV10": [1.31, 1.41, -1.0, 1.5, 3.3], "optB88-vdW": [1.06, 1.15, 1.7, 3.8, 5.2], "RPBE": [0.92, 1.01, 3.2, 5.0, 6.3], "bonds_at_the_saddle": "Cl–H 1.47 Å", "log10_prefactor": 13.9}, {"step": "HCl* → HCl(g)", "times": "6", "rev-vdW-DF2": [0.28, 0.28, 11.7, 12.0, 12.2], "r²SCAN+rVV10": [0.34, 0.34, 10.9, 11.4, 11.7], "optB88-vdW": [0.31, 0.31, 11.3, 11.7, 12.0], "RPBE": [-0.08, 0.0, 13.0, 13.1, 13.1], "log10_prefactor": 14.4}]}]}, "competing_reactions": {"fastest_steps_of_each_reactant_and_ligand": {"Co(iPr-dad)2*": [{"step": "Co(iPr-dad)2* → Co(CH3CH(CH3)NCHCNCH(CH3)CH3)(iPr-dad)* + H*", "values": "as above"}, {"step": "Co(iPr-dad)2* → Co(iPr-dad)2(g)", "rev-vdW-DF2": [1.9, 1.9, 4.3, 7.7, 10.0], "r²SCAN+rVV10": [2.29, 2.29, 0.1, 4.2, 7.1], "optB88-vdW": [2.06, 2.06, 2.6, 6.3, 8.8], "RPBE": [-1.47, 0.0, 13.0, 13.1, 13.1], "log10_prefactor": 24.4}, {"step": "Co(iPr-dad)2* → Co(iPr-dad)* + iPr-dad*", "rev-vdW-DF2": [-3.81, 0.89, 5.5, 7.0, 8.2], "r²SCAN+rVV10": [-3.72, 0.59, 8.6, 9.6, 10.4], "optB88-vdW": [-3.46, 0.92, 5.1, 6.8, 7.9], "RPBE": [-3.68, 0.52, 9.4, 10.3, 10.9], "bonds_at_the_saddle": "Co–N 2.42 Å", "log10_prefactor": 14.8}], "Si2Cl6*": [{"step": "Si2Cl6* → Si2Cl6(g)", "rev-vdW-DF2": [0.58, 0.58, 11.5, 12.4, 12.9], "r²SCAN+rVV10": [0.68, 0.68, 10.5, 11.5, 12.2], "optB88-vdW": [0.75, 0.75, 9.7, 10.9, 11.7], "RPBE": [-0.61, 0.0, 13.0, 13.1, 13.1], "log10_prefactor": 17.5}, {"step": "Si2Cl6* → SiCl2SiCl3* + Cl*", "note": "Its top is the highest of several saddles.", "rev-vdW-DF2": [-1.22, 0.36, 8.4, 9.0, 9.5], "r²SCAN+rVV10": [-1.34, 0.43, 7.6, 8.4, 8.9], "optB88-vdW": [-1.11, 0.42, 7.8, 8.5, 9.1], "RPBE": [-0.83, 0.66, 5.2, 6.4, 7.2], "bonds_at_the_saddle": "Cl–Si 2.17 Å", "log10_prefactor": 12.2}, {"step": "Si2Cl6* → 2 SiCl3*", "values": "as above"}], "H2*": [{"step": "H2* → 2 H*", "values": "as above"}, {"step": "H2* → H2(g)", "values": "as above"}], "iPr-dad*": [{"step": "iPr-dad* → CH3CH(CH3)NCHCNCH(CH3)CH3* + H*", "values": "as above"}, {"step": "iPr-dad* → iPr-dad(g)", "rev-vdW-DF2": [2.69, 2.69, -7.6, -2.7, 0.6], "r²SCAN+rVV10": [3.12, 3.12, -12.1, -6.5, -2.6], "optB88-vdW": [2.74, 2.74, -8.0, -3.1, 0.3], "RPBE": [0.35, 0.35, 13.0, 13.1, 13.1], "log10_prefactor": 21.0}]}, "the_precursor_alone": {"about": "One dose and purge of the precursor on the clean face at 400 °C, in rev-vdW-DF2's simulation.", "gases_given_off_less_taken_up_per_nm2": {"H2(g)": 9.2, "Co(iPr-dad)2(g)": -0.72, "HCN(g)": 0.61, "CH3CCH(g)": 0.029}, "left_on_each_nm2": {"Si*": 7.4, "Co*": 3.8, "CHC(C)N*": 2.2, "C2*": 1.1, "CHCHCH*": 0.55, "CHCC*": 0.09}, "one_of_its_routes": "Co(iPr-dad)2(g) → Co* + 4 CHC(C)N* + 14 H2(g) + 2 C2*", "steps": [{"step": "Co(iPr-dad)2(g) → Co(iPr-dad)2*", "values": "as above"}, {"step": "Co(iPr-dad)2* → Co(CH3CH(CH3)NCHCNCH(CH3)CH3)(iPr-dad)* + H*", "values": "as above"}, {"step": "Co(CH3CH(CH3)NCHCNCH(CH3)CH3)(iPr-dad)* → Co(iPr-dad)* + CH3CH(CH3)NCHCNCH(CH3)CH3*", "values": "as above"}, {"step": "Co(iPr-dad)* → Co* + iPr-dad*", "values": "as above"}, {"step": "iPr-dad* → CH3CH(CH3)NCHCNCH(CH3)CH3* + H*", "values": "as above"}, {"step": "CH3CH(CH3)NCHCNCH(CH3)CH3* → CH3CH(CH3)NCHCNC(CH3)CH3* + H*", "times": "2", "values": "as above"}, {"step": "CH3CH(CH3)NCHCNC(CH3)CH3* → CH3CH(CH2)NCHCNC(CH3)CH3* + H*", "times": "2", "values": "as above"}, {"step": "CH3CH(CH2)NCHCNC(CH3)CH3* → CH3CH(CH)NCHCNC(CH3)CH3* + H*", "times": "2", "values": "as above"}, {"step": "CH3CH(CH)NCHCNC(CH3)CH3* → CH3C(CH3)NCCHN* + CH3CHCH*", "times": "2", "values": "as above"}, {"step": "CH3C(CH3)NCCHN* → CH3C(CH2)NCCHN* + H*", "times": "2", "values": "as above"}, {"step": "CH3C(CH2)NCCHN* → CH3C(CH)NCCHN* + H*", "times": "2", "values": "as above"}, {"step": "CH3C(CH)NCCHN* → CH2C(CH)NCCHN* + H*", "times": "2", "values": "as above"}, {"step": "CH2C(CH)NCCHN* → CH2C(C)NCCHN* + H*", "times": "2", "values": "as above"}, {"step": "CH2C(C)NCCHN* → CHC(C)NCCHN* + H*", "times": "2", "values": "as above"}, {"step": "CHC(C)NCCHN* → CHC(C)N* + CCHN*", "times": "2", "values": "as above"}, {"step": "CH3CHCH* → CH3CCH* + H*", "times": "2", "values": "as above"}, {"step": "CH3CCH* → CH3CC* + H*", "times": "2", "values": "as above"}, {"step": "CH3CC* → CH2CC* + H*", "times": "2", "values": "as above"}, {"step": "CH2CC* → CHCC* + H*", "times": "2", "values": "as above"}, {"step": "CCHN* → CHC* + N*", "times": "2", "values": "as above"}, {"step": "CHCC* + N* → CHC(C)N*", "times": "2", "values": "as above"}, {"step": "CHC* → C2* + H*", "times": "2", "values": "as above"}, {"step": "2 H* → H2*", "times": "14", "values": "as above"}, {"step": "H2* → H2(g)", "times": "14", "values": "as above"}]}, "by_thermodynamics": {"about": "Each reactant's most favourable overall reaction by itself or with the film, whatever its rate, among the calculated solids and this network's gases, by rev-vdW-DF2's free energy at 300 °C.", "Co(iPr-dad)2": {"reaction": "20 CoSi2(s) + Co(iPr-dad)2(g) → Si3N4(s) + 21 CoSi(s) + 16 SiC(s) + 16 H2(g)", "electronic energy, and free energy at 200, 300 and 400 °C with each gas at 1 bar, in eV": {"rev-vdW-DF2": [-11.23, -21.73, -23.21, -24.68], "r²SCAN+rVV10": [-10.96, -21.47, -22.94, -24.41], "optB88-vdW": [-12.04, -22.54, -24.02, -25.49], "RPBE": [-5.83, -16.33, -17.81, -19.28]}, "agreement": "The functionals agree on the sign at 300 °C, where they differ by up to 6.21 eV, or 28% of its mean size."}, "Si2Cl6": {"reaction": "Si2Cl6(g) → 1/2 Si(s) + 3/2 SiCl4(g)", "electronic energy, and free energy at 200, 300 and 400 °C with each gas at 1 bar, in eV": {"rev-vdW-DF2": [-0.11, -0.37, -0.41, -0.46], "r²SCAN+rVV10": [-0.16, -0.42, -0.46, -0.51], "optB88-vdW": [-0.07, -0.33, -0.38, -0.42], "RPBE": [-0.11, -0.38, -0.42, -0.47]}, "agreement": "The functionals agree on the sign at 300 °C, where they differ by up to 0.08 eV, or 19% of its mean size."}, "H2": "none"}, "decomposition_in_the_gas": {"method": "Single points in Gaussian bases in our DFT code, on PBE0-D3(BJ) structures, for the single steps that a search with the learned potential OrbMol-v2 found likeliest. Saddles have transition-state theory's rates, and bonds that break without one a ceiling, from rejoining at every collision. The rates are for 10 Pa of the vapour in 100 Pa of N2, and are forward ones alone, so less is lost where the products rejoin. Surfaces, chains and routes of several steps aren't counted, and can be far faster. Against 5 measured rates of silanes' and aluminium alkyls' eliminations at high pressure, the rates were off by a mean factor of 18.1 in ωB97M-V, 19.8 in PBE0-D3(BJ) and 86.0 in r²SCAN-D4. As free-energy barriers, in ωB97M-V, 8 differences between them of over 0.2 eV (0.68 on average) were 29% off, and 100% had the right sign. So ωB97M-V missed our pass mark (tenfold, with differences under 50% off and 85% right in sign). No transition metal's rate was checked, nor the slowing at low pressure. These rates aren't in the simulation.", "Co(iPr-dad)2": {"fastest_at_400_°C": "Co(iPr-dad)2 → Co(CH3CH(CH3)NCHCHNCHCH3)(iPr-dad) + CH3", "doubts": ["The total lacks Co(iPr-dad)2 → Co(CH3CH(CH3)NCHCHNH)(iPr-dad) + CH3CHCH2, which has no rate but may be faster."], "log10 of a ceiling on the calculated channels' forward rate per second at 200, 300 and 400 °C": {"ωB97M-V": [-4.6, -0.4, 2.6], "PBE0-D3(BJ)": [-3.8, 0.3, 3.2], "r²SCAN-D4": [-2.3, 1.6, 4.3], "ωB97M(2)": [-4.8, -0.5, 2.5]}}, "Si2Cl6": {"fastest_at_400_°C": "Si2Cl6 → SiCl4 + SiCl2", "log10 of the calculated channels' forward rate per second at 200, 300 and 400 °C": {"ωB97M-V": [-7.2, -3.5, -1.0], "PBE0-D3(BJ)": [-7.7, -3.9, -1.3], "r²SCAN-D4": [-7.7, -4.0, -1.3], "ωB97M(2)": [-8.3, -4.4, -1.7], "CCSD(T)": [-8.8, -4.8, -2.1]}}, "H2": {"fastest_at_400_°C": "H2 → 2 H", "log10 of a ceiling on the calculated channels' forward rate per second at 200, 300 and 400 °C": {"ωB97M-V": [-39.8, -31.6, -25.8], "PBE0-D3(BJ)": [-38.0, -30.1, -24.5], "r²SCAN-D4": [-39.4, -31.3, -25.6], "ωB97M(2)": [-39.8, -31.6, -25.8], "CCSD(T)": [-40.2, -31.9, -26.1]}}}}, "simulated_growth": {"about": "Simulated every 25 °C. Growth is the metal's atoms a nm² in the last cycle, and counts from 0.15. It's unlimited, as in chemical vapour deposition, if it's over 30 or if a dose of the precursor by itself still deposits over a quarter as much after 200 to 1,900 s of it, on the shared steps, which lack any traps or routes that this cycle's add. That deposit may then still be changing, by tenfold or more. What one reactant deposits otherwise is named at about that share, and etching is a net loss of the metal. Such rates assume an endless supply of gas. Self-limited growth needn't be saturated, since the cycle may clear the residues that stop a reactant by itself. A window is where growth is self-limited, the metal's share of the deposit is within 9 at.% of the film's, the precursor doesn't go on depositing with its residues, and no foreign solid is named. One is named only if it's favoured at the end of every dose (in unlimited growth, of the precursor's), among the elements and the incomplete set of compounds, nearly all binary, that were calculated. The face also has to hold over one atom a nm² of each of its foreign elements, even if only in whole ligands, so a solid may be favoured within a window too. Of several, the one that gains most for each of its atoms is named, though another may be more stable. Wherever growth passed those tests as self-limited, up to five cycles were also run with the precursor's dose 100 times as long, and likewise with that of any co-reactant with Al or Zn. The precursor's part of a deposit is its metal, and that co-reactant's is all the rest. Unless that part was then under 4.5 atoms a nm², or under 7.5 times the usual growth, whole runs followed with the dose 10 and 100 times as long, and one that swings gives its mean. A rise from one length to the next is steep if each usual dose's length adds over 0.15 atoms a nm², and over a quarter of the usual growth. Growth doesn't count as self-limited where that part passes 45 atoms a nm² (80 for the precursor on a metal, with a co-reactant of Si or B, or with one of Al or Zn where the precursor alone deposits under 0.15) with or after a steep rise, even if it then levels off. Where the hundredfold dose gave under 45, but over 13.5 and over 22.5 times the usual growth, a dose 1,000 times as long was run too, which counts only if its own rise is steep. All those runs start from the clean face, which a longer dose can poison sooner, so a rise can be missed. The amounts are given up to 400 °C, and not for the further runs. All four functionals put every checked deposition from a halide, a carbonyl or RuO4 too far uphill, by about half of its enthalpy's mean size, so a lack of growth, or etching, may be false even where they agree.", "doubt": "The precursor's carbon has no sink in the model's main runs, so any that stays shuts the face, and limits the growth by assumption. A lack of deposition by the precursor alone, or a window's upper end, is therefore no sign that it's stable. In the other limit, if its carbon can also become graphite with no barrier, which may be too easy, the precursor alone first goes on depositing at 500 °C in rev-vdW-DF2. Only bare C atoms and chains become graphite, so any other fragments can jam the face, and delay that by over 100 K.", "rev-vdW-DF2": {"outcomes": {"50 to 375 °C": "no growth of CoSi2, with solid Si3N4 favoured", "400 °C": "no growth of CoSi2, with solid C favoured", "425 to 450 °C": "self-limited growth, with solid C favoured", "475 °C": "self-limited growth, off the film's composition, with solid C favoured; a dose converts or removes nearly all of the main solid within reach, so the amounts may depend on that assumed depth", "500 to 650 °C": "self-limited growth, off the film's composition; a dose converts or removes nearly all of the main solid within reach, so the amounts may depend on that assumed depth"}, "°C": [100, 150, 200, 250, 300, 350, 400], "Co in a cycle": [0, 0, 0, 0, 0, 0, 0.054], "Si in a cycle": [0, 0, 0, 0.0075, 0, 0.0063, 0.11], "Co from the precursor alone, with no sink for its carbon": [0, 0, 0, 0, 0, 0, 0], "Co from the precursor alone, if its residues can form solids, and its carbon graphite, with no barrier": [0, 0, 0, 0, 0, 0, 0], "still_changing_in_the_last_cycle": "300 °C", "C left in broken ligands by its first dose": [16, 15, 14, 12, 12, 10, 11], "at_400_°C_where_the_cycles_give_no_growth": {"left_on_each_nm2": {"Si*": 14, "CHCHCH*": 4.4, "Co*": 2.6, "N*": 0.33}, "most_limiting_step": "CH2CHCH* → C2H2* + CH2*, in the dose and purge of H2. Its barrier on the bare face is 1.23 eV. Made ten times faster both ways, it raises the growth a few cycles later from 0.054 to 0.11, the most of 55 tried that pile up no residue. Over the last 20 of 200 more cycles the mean growth is 0.11 with that haste, and 0.054 without."}}, "r²SCAN+rVV10": {"outcomes": {"50 to 375 °C": "no growth of CoSi2, with solid Si3N4 favoured", "400 °C": "no growth of CoSi2, with solid SiC favoured", "425 to 475 °C": "self-limited growth, with solid SiC favoured", "500 to 600 °C": "self-limited growth", "625 to 650 °C": "self-limited growth, off the film's composition; a dose converts or removes nearly all of the main solid within reach, so the amounts may depend on that assumed depth"}, "°C": [100, 150, 200, 250, 300, 350, 400], "Co in a cycle": [0, 0, 0, 0, 0, 0.0097, 0.1], "Si in a cycle": [0, 0, 0, 0.0067, 0.0089, 0.019, 0.21], "Co from the precursor alone, with no sink for its carbon": [0, 0, 0, 0, 0, 0, 0], "Co from the precursor alone, if its residues can form solids, and its carbon graphite, with no barrier": [0, 0, 0, 0, 0, 0, 0], "still_changing_in_the_last_cycle": "400 °C", "C left in broken ligands by its first dose": [15, 15, 15, 13, 12, 12, 11], "at_400_°C_where_the_cycles_give_no_growth": {"left_on_each_nm2": {"Si*": 13, "CHCHCH*": 4.2, "Co*": 3.3, "SiCl*": 0.81}, "most_limiting_step": "CH2CHCH* → C2H2* + CH2*, in the dose and purge of H2. Its barrier on the bare face is 1.18 eV. Made ten times faster both ways, it raises the growth a few cycles later from 0.1 to 0.38, the most of 39 tried that pile up no residue. Over the last 20 of 200 more cycles the mean growth is 0.39 with that haste, and 0.1 without."}}, "optB88-vdW": {"outcomes": {"50 to 375 °C": "no growth of CoSi2, with solid Si3N4 favoured", "400 °C": "no growth of CoSi2, with solid C favoured", "425 °C": "no growth of CoSi2, with solid C favoured; a dose converts or removes nearly all of the main solid within reach, so the amounts may depend on that assumed depth", "450 to 500 °C": "self-limited growth, off the film's composition, with solid C favoured; a dose converts or removes nearly all of the main solid within reach, so the amounts may depend on that assumed depth", "525 to 575 °C": "self-limited growth, off the film's composition; a dose converts or removes nearly all of the main solid within reach, so the amounts may depend on that assumed depth", "600 to 650 °C": "self-limited growth, off the film's composition"}, "°C": [100, 150, 200, 250, 300, 350, 400], "Co in a cycle": [0, 0, 0, 0, 0, 0, 0.036], "Si in a cycle": [0, 0, 0, 0, 0, 0, 0.071], "Co from the precursor alone, with no sink for its carbon": [0, 0, 0, 0, 0, 0, 0], "Co from the precursor alone, if its residues can form solids, and its carbon graphite, with no barrier": [0, 0, 0, 0, 0, 0, 0.007], "still_changing_in_the_last_cycle": "250 °C", "C left in broken ligands by its first dose": [15, 15, 15, 12, 11, 9.9, 11], "at_400_°C_where_the_cycles_give_no_growth": {"left_on_each_nm2": {"Si*": 14, "CHCHCH*": 4.5, "Co*": 2.5, "N*": 0.24}, "most_limiting_step": "CHCHCH* → C2H2* + CH*, in the dose and purge of Si2Cl6. Its barrier on the bare face is 2.20 eV. Made ten times faster both ways, it raises the growth a few cycles later from 0.036 to 0.068, the most of 48 tried that pile up no residue. Over the last 20 of 200 more cycles the mean growth is 0.073 with that haste, and 0.036 without."}}, "RPBE": {"outcomes": {"50 to 650 °C": "no growth of CoSi2"}, "°C": [100, 150, 200, 250, 300, 350, 400], "Co in a cycle": [0, 0, 0, 0, 0, 0, 0], "Si in a cycle": [0, 0, 0, 0, 0, 0, 0], "Co from the precursor alone, with no sink for its carbon": [0, 0, 0, 0, 0, 0, "etches all within reach"], "Co from the precursor alone, if its residues can form solids, and its carbon graphite, with no barrier": [0, 0, 0, 0, 0, 0, 0], "where_the_film_loses_almost_only_Si,_which_can't_last": "450 to 650 °C", "C left in broken ligands by its first dose": [0, 0, 0, 0, 0, 0, 0], "at_400_°C_where_the_cycles_give_no_growth": {"left_on_each_nm2": {"Si*": 10, "Co*": 4.6}}}, "rev-vdW-DF2, if every adsorbate crowds every other": {"50 to 225 °C": "no growth of CoSi2, with solid Si3N4 favoured", "250 °C": "no growth of CoSi2, with solid SiC favoured", "275 to 650 °C": "no growth of CoSi2"}, "rev-vdW-DF2, if a metal atom can join or leave the film with one halogen, as at a kink": {"50 to 375 °C": "no growth of CoSi2, with solid Si3N4 favoured", "400 °C": "no growth of CoSi2, with solid C favoured", "425 to 450 °C": "self-limited growth, with solid C favoured", "475 °C": "self-limited growth, off the film's composition, with solid C favoured; a dose converts or removes nearly all of the main solid within reach, so the amounts may depend on that assumed depth", "500 to 650 °C": "self-limited growth, off the film's composition; a dose converts or removes nearly all of the main solid within reach, so the amounts may depend on that assumed depth"}}, "one_simulated_cycle": {"about": "Cycle 78 of rev-vdW-DF2's simulation at 425 °C, on each nm². Only the largest amounts are given.", "doses": [{"dose": "Co(iPr-dad)2", "gases_given_off_less_taken_up": {"H2(g)": 2.4, "HCN(g)": 0.42, "Co(iPr-dad)2(g)": -0.19, "CH3CCH(g)": 0.023}, "left_after_its_purge": {"Si*": 13, "CHCHCH*": 3.4, "Co*": 3.0, "CHC(C)N*": 0.7, "C2*": 0.17, "CHCC*": 0.073}, "change_in_solids": {"CoSi2(s)": 0.11}}, {"dose": "Si2Cl6", "gases_given_off_less_taken_up": {"Si2Cl6(g)": -0.19, "HCN(g)": 0.058, "H2(g)": 0.041, "SiCl2(g)": 0.0058}, "left_after_its_purge": {"Si*": 12, "CHCHCH*": 3.4, "Co*": 2.8, "SiCl*": 1.1, "CHC(C)N*": 0.66, "CHCC*": 0.18}, "change_in_solids": {"CoSi2(s)": 0.21, "CoSi(s)": -0.024}}, {"dose": "H2", "gases_given_off_less_taken_up": {"H2(g)": -3.0, "HCl(g)": 1.1, "C2H4(g)": 0.91, "CH4(g)": 0.35, "HCN(g)": 0.25, "NH3(g)": 0.023, "C2H2(g)": 0.017}, "left_after_its_purge": {"Si*": 13, "CHCHCH*": 3.4, "Co*": 2.9, "N*": 0.34}, "change_in_solids": {"CoSi2(s)": -0.14}}]}, "simulated_window_up_to_400_°C": {"rev-vdW-DF2": "none", "r²SCAN+rVV10": "none", "optB88-vdW": "none", "RPBE": "none", "agreement": "No functional has one.", "rev-vdW-DF2, if every adsorbate crowds every other": "none", "rev-vdW-DF2, if a metal atom can join or leave the film with one halogen, as at a kink": "none"}}